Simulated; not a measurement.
{"formula": "MgFeSn4", "space_group": "I4/mcm", "property": "plasma frequency and Fermi velocity", "method": {"name": "r²SCAN", "program": "The DFT code and BoltzTraP2 26.3.1", "known_error": "In our tests on 28 metals, its plasma frequencies missed the measured ones by 13% in the median and were mostly too high, most of all in the magnets Fe and FeSn, at 1.7 and 2.6 times the measured."}, "notes": ["BoltzTraP2 interpolated the bands from 520 irreducible k-points. The sums over the Fermi surface are at 300 K, without spin–orbit coupling. The plasma frequency is Drude's, unscreened. All electrons are taken to have one mean free path λ, which isn't calculated. Correlations that make electrons heavier are left out.", "These are the figures of the magnetic order that is given, and can change much with that order.", "The remaining notes are on the crystal's structure and ground state.", "r²SCAN puts the magnetic metals Cr, Fe and Co too low in energy beside many of their compounds, so one that has been made can seem unstable, most of all where that element is among its competing phases. r²SCAN puts grey tin, the reference for Sn, about 0.1 eV per atom too far below white tin, the metal (against the real difference in Mehl et al., arXiv:2010.07168). So a metal's formation energy can be about 0.1 eV too high for each Sn atom, as our fit to measured intermetallics also finds, with a wide scatter. That changes its energy above the hull only where elemental Sn is a competing phase.", "r²SCAN can give a metal moments that are too large, or that the real one lacks, and can choose the wrong order."], "structure": {"cell": {"a": 6.782, "c": 11.55}, "sites": [["Mg", "4c", 0, 0, 0], ["Fe", "4a", 0, 0, 0.25], ["Sn", "16l", 0.1578, 0.6578, 0.1408]], "relaxed_in": "r²SCAN", "starting_structure": "a calculated one, made by putting other elements into a structure from the Materials Project or the Crystallography Open Database and relaxing it with the learned potential PET-OMat"}, "values": {"plasma_frequency_eV": 3.46, "rms_fermi_velocity_1e5_m_per_s": 6.47, "resistivity_times_mean_free_path_1e-16_ohm_m2": 27.3, "lowest_plasma_frequency_eV": 2.65, "highest_plasma_frequency_eV": 4.68, "resistivity_times_mean_free_path_along_best_axis_1e-16_ohm_m2": 15.7, "resistivity_times_mean_free_path_along_worst_axis_1e-16_ohm_m2": 43.6}, "ground_state": {"method": "r²SCAN", "program": "dft", "energy_above_hull_meV_per_atom": 141, "magnetic_order": "antiferromagnetic"}, "notes_on_the_results": {"notes": ["The plasma frequency is 2.65 eV in the ab plane and 4.68 along c, with a root mean square of 3.46. On their own k-mesh, these sums have 0.24 states per eV and atom at the Fermi level.", "The resistivity times λ is 43.6 × 10⁻¹⁶ Ω m² in the ab plane and 15.7 along c, with a harmonic mean of 27.3."]}, "run_times": {"this_property": ["r²SCAN single point with band energies, 7 runs (12 atoms, 432 k-points, spin-polarised): from 31 s (bands at 38 k-points) to 3.0 min (bands at 520 k-points) on 16 vCPUs (AMD EPYC), summing to 9.2 min.", "BoltzTraP2, band interpolation and Boltzmann transport, 4 runs (12 atoms): from 7 s (10 bands, 38 irreducible k-points) to 12 s (12 bands, 520 irreducible k-points) on 4 vCPUs (AMD EPYC), summing to 39 s.", "Together these used 2.5 vCPU-hours."]}}